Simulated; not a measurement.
{"formula": "Rb3PaPu2S6", "space_group": "C2/m", "property": "electric field gradients and quadrupole couplings", "method": {"name": "r²SCAN+rVV10", "program": "dft", "known_error": "In our tests on 74 crystals, none a known magnet or with a U, 83 quadrupole couplings lay typically 10% from the measured ones, but small ones can be far off, and in four salts with nearly degenerate d orbitals Fe's Mössbauer splittings were mostly 1.6 to 3 times too large."}, "notes": ["The gradients are for atoms at rest. Vzz is the tensor's principal value of largest size. A coupling is the size of eQVzz/h, for the isotope's tabulated quadrupole moment Q (Stone, IAEA, INDC(NDS)-0833, 2021). A site's number counts its element's sites in the structure's order.", "Spin–orbit coupling is left out, which can move the gradients at and beside Pa and Pu. In our tests it moved some heavy elements' by next to nothing, and Bi's in Bi₂Se₃ by over half.", "The gradients are those of the magnetic state, whose order, uneven filling of the orbitals or slight distortion can give a site a gradient or an asymmetry that the structure's symmetry forbids. Where it makes a site's atoms differ, the largest is given. An NQR line leaves out the hyperfine field of that order, which would split it.", "The remaining notes are on the crystal's structure and ground state.", "Few compounds of Pa have been made, so a missing competing phase is likelier than usual.", "A partly filled 5f shell has several states in r²SCAN, and a calculation can end in one that is up to 0.1 eV per atom above the lowest, with another gap and another ranking of the magnetic orders.", "The ground state's moments on protactinium and plutonium are the spins alone, without the orbital moments that spin–orbit coupling brings. The real moments on protactinium and plutonium, and their order, may be quite different, or they may vanish.", "r²SCAN puts the filled 5f levels of protactinium and plutonium too high and the empty ones too low, which can close a gap, and then makes its magnetic order unreliable.", "r²SCAN+rVV10 can give a metal moments that are too large, or that the real one lacks, and can choose the wrong order."], "caution": "Some of these results are doubtful; see the notes after them.", "values": {"sites": {"Rb1": {"Vzz_1e21_V_per_m2": -6.03, "asymmetry": 0.0, "Vzz_axis": "at 42° to its shortest bond (to S)", "isotope": "87Rb", "quadrupole_coupling_size_MHz": 19.5, "highest_NQR_line_MHz": 9.73}, "Rb2": {"Vzz_1e21_V_per_m2": -5.88, "asymmetry": 0.01, "Vzz_axis": "at 41° to its shortest bond (to S)", "isotope": "87Rb", "quadrupole_coupling_size_MHz": 19.0, "highest_NQR_line_MHz": 9.49}, "Pa": {"Vzz_1e21_V_per_m2": null}, "Pu": {"Vzz_1e21_V_per_m2": null}, "S1": {"Vzz_1e21_V_per_m2": 0.47, "asymmetry": 0.87, "isotope": "33S", "quadrupole_coupling_size_MHz": 0.796, "highest_NQR_line_MHz": 0.445}, "S2": {"Vzz_1e21_V_per_m2": -0.53, "asymmetry": 0.25, "isotope": "33S", "quadrupole_coupling_size_MHz": 0.89, "highest_NQR_line_MHz": 0.45}}}, "structure": {"cell": {"a": 7.175, "b": 12.498, "c": 7.967, "beta": 107.62}, "sites": [["Rb", "2a", 0, 0, 0], ["Rb", "4g", 0, 0.3308, 0], ["Pa", "2d", 0, 0.5, 0.5], ["Pu", "4h", 0, 0.1665, 0.5], ["S", "4i", 0.2403, 0, 0.6966], ["S", "8j", 0.227, 0.3381, 0.6967]], "relaxed_in": "r²SCAN+rVV10", "starting_structure": "a calculated one from the Alexandria database"}, "ground_state": {"method": "r²SCAN+rVV10", "program": "dft", "energy_above_hull_meV_per_atom": 0, "magnetic_order": "ferromagnetic", "kind_of_order_is_decided_in_this_method": false}, "notes_on_the_results": {"notes": ["In 10²¹ V/m², Vzz comes out as +10.3 (asymmetry 0.43) at Pa and +13.6 (asymmetry 0.78) at Pu. That isn't given as a value, since the f shell may be partly filled, and this calculation can't be relied on for which of its orbitals are filled.", "At S1 and S2, a coarser mesh of k-points may change the gradient by up to a quarter, or by 0.04 × 10²¹ V/m² where it is small.", "Where the asymmetry is near 1, Vzz's sign and axis say little.", "The remaining notes are on the crystal's structure and ground state.", "The magnetic order is undecided, since the lowest states are too close to rank with confidence."]}, "run_times": {"this_property": ["r²SCAN+rVV10 single point with electric field gradients, 2 runs (12 atoms, spin-polarised): 11 min (294 k-points) and 23 min (525 k-points) on 16 vCPUs (Intel Xeon)."]}}